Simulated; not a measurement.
{"formula": "KMnCrF6", "space_group": "P-31c", "property": "magnetic ground state among collinear orders", "method": {"name": "r²SCAN+U (U = 1.7 eV on Mn and 1 eV on Cr)", "program": "dft", "known_error": "On oxides and halides with a U in our tests, it told rightly whether a magnet has a net moment or is an antiferromagnet in 158 of 184, missed measured ordered moments by 0.3 μB on average, and gave an order to 10 of 11 that really have none. Its competing phases and elements may have used any of our builds. Put on one zero, their energies agreed within 0.13 meV per atom in nine of ten, but about one magnetic run in fifty ended in another state."}, "notes": ["The moments are spins alone, and a site's is that within a sphere whose radius is about 0.4 of its atom's shortest bond.", "In our tests on five chlorides and bromides, the gap in r²SCAN with a U was up to 1.5 eV too narrow. We have tested no fluoride, whose gap may be several eV too narrow."], "caution": "Some of these results are doubtful; see the notes after them.", "structure": {"cell": {"a": 5.43, "c": 11.156}, "sites": [["K", "2b", 0, 0, 0], ["Mn", "2c", "1/3", "2/3", 0.25], ["Cr", "2d", "2/3", "1/3", 0.25], ["F", "12i", 0.0284, 0.3861, 0.6541]], "relaxed_in": "r²SCAN+U (U = 1.7 eV on Mn and 1 eV on Cr)", "starting_structure": "a calculated one from the Alexandria database"}, "values": {"magnetic_order": "ferromagnetic", "kind_of_order_is_decided_in_this_method": false, "net_moment_μB_per_formula_unit": 8.0, "magnetisation_T": 0.65, "site_moments_μB": {"Mn": 4.28, "Cr": 2.43, "F": 0.04}, "list_of_orders": [{"order": "parallel spins", "energy_meV_per_magnetic_atom": 0}, {"order": "spins opposed in none of the Cr–Mn pairs at 3.14 Å, half at 5.58 Å and none at 6.27 Å", "energy_meV_per_magnetic_atom": 0.0}, {"order": "spins opposed in none of the Cr–Mn pairs at 3.14 Å, all at 5.58 Å and none at 6.27 Å", "energy_meV_per_magnetic_atom": 0.0}, {"order": "spins opposed in 1/3 of the Cr–Mn pairs at 3.14 Å, none at 5.58 Å and all at 6.27 Å", "energy_meV_per_magnetic_atom": 3.4}, {"order": "Cr opposed to Mn (spins opposed in all of the Cr–Mn pairs at 3.14 Å, all at 5.58 Å and all at 6.27 Å)", "energy_meV_per_magnetic_atom": 9.9}]}, "ground_state": {"method": "r²SCAN+U", "program": "dft", "energy_above_hull_meV_per_atom": 10}, "notes_on_the_results": {"notes": ["By their coarse meshes of k-points, the list's energies can be several meV off.", "The crystal lies 10 meV per atom above another structure of this formula, one from our own calculations in space group F-43m.", "The magnetic order is undecided, since the lowest states are too close to rank with confidence. One of them has opposed spins and no net moment, and the values are for another.", "This is the lowest state found from 15 collinear starts. The list's distances and energies, per Mn or Cr atom, are from rougher runs with fewer k-points, on the structure relaxed from parallel spins. The list leaves out further states, from +3.4 up."]}}